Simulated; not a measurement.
{"formula": "K2LiInMo3O12", "space_group": "P2_1", "property": "elastic stiffness", "method": {"name": "r²SCAN, from the stresses under strains of about 1% with the atoms relaxed, at 0 K", "program": "dft", "known_error": "In our tests of r²SCAN on semiconductors and insulators without moments, the bulk modulus was typically 6% from the measured one (167 crystals), and the shear modulus 4%, mostly too high (57)."}, "notes": ["The constants are the independent ones, in Voigt's notation, with x along a and y in the plane of a and b.", "The first three moduli are a polycrystal's, as Hill's means of Reuss's and Voigt's bounds, and they give the sound speeds and the Debye temperature. The hydrostatic bulk modulus is a single crystal's, in the limit of zero pressure. The minimum conductivity is Cahill's estimate of what vibrations alone would carry in the same solid fully disordered, at high temperature, and isn't the crystal's.", "An elastically stable crystal can still have unstable vibrations.", "The remaining notes are on the crystal's structure and ground state.", "In a wide-gap oxide of Ti, V, Nb, Ta, Mo or W, the gap in r²SCAN is typically 0 to 15% below the measured edge of absorption, by our tests."], "caution": "The crystal's structure or ground state is in some doubt; see the notes after the results.", "values": {"bulk_modulus_GPa": 39.3, "shear_modulus_GPa": 20.9, "young_modulus_GPa": 53.3, "poisson_ratio": 0.27, "elastically_stable": true, "elastic_constants_GPa": {"C11": 84.6, "C12": 25.4, "C13": 22.9, "C22": 52.4, "C23": 31.1, "C33": 73.2, "C44": 27.1, "C55": 16.8, "C66": 23.4, "C15": 5.5, "C25": 5.7, "C35": 7.7, "C46": 6.8}, "density_g_per_cm3": 3.57, "hydrostatic_bulk_modulus_GPa": 37.6, "bulk_modulus_bounds_GPa": [37.6, 41.0], "shear_modulus_bounds_GPa": [19.7, 22.2], "universal_anisotropy_index": 0.72, "bulk_over_shear_modulus": 1.88, "young_moduli_along_x_y_z_GPa": [70.9, 35.8, 52.9], "linear_compressibilities_along_x_y_z_per_TPa": [6.72, 12.6, 7.24], "longitudinal_sound_speed_km_per_s": 4.34, "transverse_sound_speed_km_per_s": 2.42, "mean_sound_speed_km_per_s": 2.7, "debye_temperature_K": 314, "minimum_lattice_thermal_conductivity_W_per_m_K": 0.78}, "structure": {"cell": {"a": 7.009, "b": 9.278, "c": 10.191, "beta": 107.4}, "sites": [["K", "2a", 0.0941, -0.0567, 0.0927], ["K", "2a", 0.3351, 0.5, 0.7068], ["Li", "2a", 0.4546, 0.1503, 0.6298], ["In", "2a", 0.2238, 0.9072, 0.7604], ["Mo", "2a", 0.0709, 0.7145, 0.4256], ["Mo", "2a", 0.3021, 0.3285, 0.3119], ["Mo", "2a", 0.4513, 0.2176, 0.9545], ["O", "2a", 0.0322, 0.8749, 0.3343], ["O", "2a", 0.0633, 0.3974, 0.2095], ["O", "2a", 0.122, 0.7469, 0.6059], ["O", "2a", 0.1438, 0.0987, 0.6378], ["O", "2a", 0.2824, 0.6276, 0.4078], ["O", "2a", 0.2808, 0.3505, 0.9596], ["O", "2a", 0.3221, 0.3071, 0.4861], ["O", "2a", 0.3355, 0.727, 0.8946], ["O", "2a", 0.3331, 0.0432, 0.9399], ["O", "2a", 0.3293, 0.1594, 0.247], ["O", "2a", 0.4671, 0.7546, 0.1888], ["O", "2a", 0.4926, 0.9372, 0.7049]], "relaxed_in": "r²SCAN", "starting_structure": "a measured one from the Crystallography Open Database"}, "ground_state": {"method": "r²SCAN", "program": "dft", "energy_above_hull_meV_per_atom": 0, "magnetic_order": "none"}, "notes_on_the_results": {"notes": ["The remaining notes are on the crystal's structure and ground state.", "The crystal's relaxation moved far from the starting structure."]}, "run_times": {"this_property": ["r²SCAN relaxation in a fixed cell for the elastic constants, 9 runs (38 atoms, 36 k-points): from 57 s to 4.0 min (both of those: 6 steps) on 16 vCPUs, summing to 18 min."]}}